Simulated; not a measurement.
{"formula": "InNpCl5", "space_group": "C2/c", "property": "relaxed structure and formation energy", "method": {"name": "r²SCAN+rVV10", "program": "dft", "known_error": "On compounds of Pa to Cm in our tests, with or without rVV10, it missed over 50 measured formation enthalpies by 0.07 to 0.08 eV per atom and 147 volumes by 2.2% on average."}, "notes": ["A learned potential took the relaxation's first steps, and DFT finished it. No distortion of lower symmetry was looked for, except any that an order of spins or orbitals brings, so the crystal may be unstable against one.", "The values with spin–orbit coupling rest on a further run, with no atom moved and the spins started along c. All the others leave it out. With Pa to Cm we haven't tested the coupling's effect on the formation energy against measurement, and it can differ much between functionals and between programs.", "The hull is built from a list of measured and predicted phases of these elements, in the same method. Most of those were relaxed by a learned potential and then loosely by DFT, which in a few left the potential's cell as it was.", "In our tests the cohesive energies of Th to Cm missed by up to 1 eV per atom.", "A label such as Cl1 counts that element's sites, in the structure's order.", "The formation energy is relative to fcc In, α-Np and Cl₂ molecules.", "Our list of phases has no other structure of this formula, so none was compared.", "A partly filled 5f shell has several states in r²SCAN, and a calculation can end in one that is up to 0.1 eV per atom above the lowest, with another gap and another ranking of the magnetic orders.", "The moments on neptunium are the spins alone, without the orbital moment, which opposes the spin and is usually as large or larger. The real moments on neptunium, and their order, may be quite different, or they may vanish.", "Neptunium has no stable isotope, so this crystal is radioactive.", "Its gap is called direct or indirect in the zone of the magnetic cell, which is twice as large as the crystal's primitive cell and folds its bands. r²SCAN puts the filled 5f levels of neptunium too high and the empty ones too low, so the real gap may be much wider than r²SCAN's, as it was by 1.5 to 2 eV in our tests of three dioxides.", "r²SCAN+rVV10 can choose the wrong magnetic order, or give one to a crystal that really has none."], "caution": "Some of these results are doubtful; see the notes after them.", "structure": {"cell": {"a": 11.452, "b": 7.359, "c": 10.875, "beta": 114.17}, "sites": [["In", "4e", 0, 0.4965, 0.25], ["Np", "4a", 0, 0, 0], ["Cl", "4e", 0, 0.0472, 0.25], ["Cl", "8f", 0.1131, 0.3103, 1.0334], ["Cl", "8f", 0.2111, 0.1647, 0.6232]], "relaxed_in": "r²SCAN+rVV10", "before_relaxation": {"source": "a calculated one from the Alexandria database", "space_group": "C2/c", "cell": {"a": 12.246, "b": 8.739, "c": 10.5, "beta": 114.19}, "sites": [["In", "4e", 0, 0.4736, 0.25], ["Np", "4a", 0, 0, 0], ["Cl", "4e", 0, 0.0825, 0.25], ["Cl", "8f", 0.0581, 0.2828, 0.9828], ["Cl", "8f", 0.2204, 0.0752, 0.6228]]}}, "values": {"formation_energy_eV_per_atom": -1.823, "energy_above_hull_meV_per_atom": 189, "cohesive_energy_eV_per_atom": 3.84, "band_gap_eV": 1.35, "gap_is_direct": false, "least_direct_gap_eV": 1.39, "density_g_per_cm3": 4.2, "volume_Å3_per_atom": 29.86, "magnetic_order": "antiferromagnetic", "kind_of_order_is_decided_in_this_method": true, "net_moment_μB_per_formula_unit": 0.0, "formation_energy_with_spin_orbit_eV_per_atom": -1.816, "band_gap_with_spin_orbit_eV": 1.33, "dimensions_of_bonding": 3, "is_polar": false, "nearest_neighbours_Å": {"Np–Cl": 2.54, "In–Cl": 3.15}, "neighbours": {"In": "7 Cl at 3.15 to 3.41 Å [3 more Cl at 4.05 to 4.09 Å]", "Np": "6 Cl (2 at 2.54, 2 at 2.58 and 2 at 2.74 Å) [NpCl₆ octahedron, angles 86 to 94°]", "Cl1": "2 Np at 2.74 Å (165° apart) and 1 In at 3.31 Å", "Cl2": "1 Np at 2.58 Å and 2 In at 3.15 and 3.41 Å", "Cl3": "1 Np at 2.54 Å and 1 In at 3.24 Å"}, "lowest_mixture_of_other_formulas": [{"formula": "NpCl3", "space_group": "P6_3/m", "share_of_atoms": 0.571, "formation_energy_eV_per_atom": -2.533, "structure_is_from": "the Materials Project"}, {"formula": "InCl3", "space_group": "C2/m", "share_of_atoms": 0.238, "formation_energy_eV_per_atom": -1.461, "structure_is_by_analogy": true}, {"formula": "In7Cl9", "space_group": "Pa-3", "share_of_atoms": 0.191, "formation_energy_eV_per_atom": -1.137, "structure_is_from": "the Materials Project"}], "energy_above_that_mixture_meV_per_atom": 189}, "notes_on_the_results": {"notes": ["The crystal's relaxation moved far from the starting structure.", "Through its 7 Cl, In shares edges with 2 In and 2 Np, and corners with 4 Np. Through its 6 Cl, Np shares edges with 2 In, and corners with 4 In and 2 Np (Np–Cl–Np 165°)."]}, "run_times": {"relaxation_and_ground_state": ["The learned potential PET-OMat, first guess at the structure, which DFT may not use (14 atoms): 7 s on 4 vCPUs (AMD EPYC).", "r²SCAN+rVV10 single point, 2 runs (14 atoms): 76 s (30 k-points, light settings) and 2.0 min (18 k-points, spin-polarised) on 4 vCPUs (Intel Xeon).", "r²SCAN+rVV10 single point, 15 runs (spin-polarised, light settings): from 26 s (14 atoms, 30 k-points) to 3.3 min (28 atoms, 15 k-points) on 16 vCPUs, summing to 20 min.", "r²SCAN+rVV10 relaxation, 4 runs (spin-polarised): from 80 s (14 atoms, 30 k-points, 2 steps) to 9.9 min (14 atoms, 18 k-points, 20 steps) on 16 vCPUs (Intel Xeon), summing to 17 min.", "r²SCAN+rVV10 single point with band energies, 3 runs (28 atoms, spin-polarised): from 3.5 min (12 k-points, bands at 13 k-points) to 5.7 min (48 k-points, bands at 21 k-points) on 16 vCPUs (Intel Xeon), summing to 14 min.", "r²SCAN+rVV10+SOC single point with band energies (28 atoms, 12 k-points, bands at 13 k-points): 30 min on 16 vCPUs (Intel Xeon).", "Together these used 22 vCPU-hours."]}}